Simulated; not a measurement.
{"formula": "Ca2Al3O6F", "space_group": "P-1", "property": "electric field gradients and quadrupole couplings", "method": {"name": "r²SCAN", "program": "dft", "known_error": "In our tests on 74 crystals, 83 quadrupole couplings of various elements lay typically 10% from the measured ones, and within 25% four times in five, though small ones can be far off."}, "notes": ["The gradients are for atoms at rest. Vzz is the tensor's principal value of largest size. A coupling is the size of eQVzz/h, for the isotope's tabulated quadrupole moment Q (Stone, IAEA, INDC(NDS)-0833, 2021). A site's number counts its element's sites in the structure's order.", "The remaining notes are on the crystal's structure and ground state.", "The gap in r²SCAN is typically 20 to 30% too narrow, by our tests."], "caution": "Some of these results are doubtful; see the notes after them.", "values": {"sites": {"Ca1": {"Vzz_1e21_V_per_m2": -1.92, "asymmetry": 0.48, "isotope": "43Ca", "quadrupole_coupling_size_MHz": 1.89, "highest_NQR_line_MHz": 0.396}, "Ca2": {"Vzz_1e21_V_per_m2": -2.16, "asymmetry": 0.96, "isotope": "43Ca", "quadrupole_coupling_size_MHz": 2.13, "highest_NQR_line_MHz": 0.412}, "Ca3": {"Vzz_1e21_V_per_m2": 1.57, "asymmetry": 0.84, "isotope": "43Ca", "quadrupole_coupling_size_MHz": 1.55, "highest_NQR_line_MHz": 0.307}, "Ca4": {"Vzz_1e21_V_per_m2": 2.15, "asymmetry": 0.61, "isotope": "43Ca", "quadrupole_coupling_size_MHz": 2.12, "highest_NQR_line_MHz": 0.437}, "Al1": {"Vzz_1e21_V_per_m2": -1.04, "asymmetry": 0.87, "Vzz_axis": "at 24° to its shortest bond (to O)", "isotope": "27Al", "quadrupole_coupling_size_MHz": 3.67, "highest_NQR_line_MHz": 0.993}, "Al2": {"Vzz_1e21_V_per_m2": -1.11, "asymmetry": 0.9, "Vzz_axis": "at 14° to its shortest bond (to O)", "isotope": "27Al", "quadrupole_coupling_size_MHz": 3.93, "highest_NQR_line_MHz": 1.06}, "Al3": {"Vzz_1e21_V_per_m2": 1.28, "asymmetry": 0.89, "Vzz_axis": "at 83° to its shortest bond (to O)", "isotope": "27Al", "quadrupole_coupling_size_MHz": 4.54, "highest_NQR_line_MHz": 1.22}, "Al4": {"Vzz_1e21_V_per_m2": 1.64, "asymmetry": 0.52, "Vzz_axis": "at 77° to its shortest bond (to O)", "isotope": "27Al", "quadrupole_coupling_size_MHz": 5.82, "highest_NQR_line_MHz": 1.67}, "Al5": {"Vzz_1e21_V_per_m2": 1.11, "asymmetry": 0.91, "Vzz_axis": "at 88° to its shortest bond (to O)", "isotope": "27Al", "quadrupole_coupling_size_MHz": 3.94, "highest_NQR_line_MHz": 1.06}, "Al6": {"Vzz_1e21_V_per_m2": -1.17, "asymmetry": 0.42, "Vzz_axis": "at 46° to its shortest bond (to O)", "isotope": "27Al", "quadrupole_coupling_size_MHz": 4.14, "highest_NQR_line_MHz": 1.2}, "O1": {"Vzz_1e21_V_per_m2": -2.14, "asymmetry": 0.93, "isotope": "17O", "quadrupole_coupling_size_MHz": 1.32, "highest_NQR_line_MHz": 0.354}, "O2": {"Vzz_1e21_V_per_m2": 1.8, "asymmetry": 0.93, "isotope": "17O", "quadrupole_coupling_size_MHz": 1.11, "highest_NQR_line_MHz": 0.298}, "O3": {"Vzz_1e21_V_per_m2": 2.3, "asymmetry": 0.39, "isotope": "17O", "quadrupole_coupling_size_MHz": 1.42, "highest_NQR_line_MHz": 0.415}, "O4": {"Vzz_1e21_V_per_m2": 1.93, "asymmetry": 0.91, "isotope": "17O", "quadrupole_coupling_size_MHz": 1.2, "highest_NQR_line_MHz": 0.321}, "O5": {"Vzz_1e21_V_per_m2": -1.84, "asymmetry": 0.64, "isotope": "17O", "quadrupole_coupling_size_MHz": 1.14, "highest_NQR_line_MHz": 0.321}, "O6": {"Vzz_1e21_V_per_m2": -2.34, "asymmetry": 0.51, "isotope": "17O", "quadrupole_coupling_size_MHz": 1.45, "highest_NQR_line_MHz": 0.415}, "O7": {"Vzz_1e21_V_per_m2": 2.43, "asymmetry": 0.61, "isotope": "17O", "quadrupole_coupling_size_MHz": 1.51, "highest_NQR_line_MHz": 0.425}, "O8": {"Vzz_1e21_V_per_m2": 2.09, "asymmetry": 0.5, "isotope": "17O", "quadrupole_coupling_size_MHz": 1.29, "highest_NQR_line_MHz": 0.371}, "O9": {"Vzz_1e21_V_per_m2": -1.82, "asymmetry": 0.75, "isotope": "17O", "quadrupole_coupling_size_MHz": 1.12, "highest_NQR_line_MHz": 0.31}, "O10": {"Vzz_1e21_V_per_m2": 2.55, "asymmetry": 0.65, "isotope": "17O", "quadrupole_coupling_size_MHz": 1.58, "highest_NQR_line_MHz": 0.442}, "O11": {"Vzz_1e21_V_per_m2": -1.99, "asymmetry": 0.95, "isotope": "17O", "quadrupole_coupling_size_MHz": 1.23, "highest_NQR_line_MHz": 0.328}, "O12": {"Vzz_1e21_V_per_m2": 1.73, "asymmetry": 0.94, "isotope": "17O", "quadrupole_coupling_size_MHz": 1.07, "highest_NQR_line_MHz": 0.285}, "F1": {"Vzz_1e21_V_per_m2": 1.73, "asymmetry": 0.42}, "F2": {"Vzz_1e21_V_per_m2": -2.05, "asymmetry": 0.04}}}, "structure": {"cell": {"a": 6.975, "b": 10.222, "c": 10.242, "alpha": 114.59, "beta": 103.24, "gamma": 103.44}, "sites": [["Ca", "2i", 0.1645, 0.3674, 0.4028], ["Ca", "2i", 0.1895, 0.9718, 0.33], ["Ca", "2i", 0.2172, 0.0013, 0.9912], ["Ca", "2i", 0.2393, 0.4021, 0.0301], ["Al", "2i", 0.0049, 0.453, 0.7621], ["Al", "2i", 0.236, 0.2313, 0.6915], ["Al", "2i", 0.3374, 0.6756, 0.7254], ["Al", "2i", 0.3348, 0.9479, 0.6793], ["Al", "2i", 0.3951, 0.7296, 0.0469], ["Al", "2i", 0.4474, 0.6942, 0.4536], ["O", "2i", 0.0286, 0.2806, 0.7427], ["O", "2i", 0.1098, 0.5092, 0.6466], ["O", "2i", 0.1391, 0.5916, 0.9575], ["O", "2i", 0.1611, 0.0393, 0.6518], ["O", "2i", 0.2303, 0.8214, 0.7434], ["O", "2i", 0.2491, 0.5389, 0.2812], ["O", "2i", 0.2911, 0.2504, 0.5411], ["O", "2i", 0.404, 0.8671, 0.5195], ["O", "2i", 0.4149, 0.9194, 0.1669], ["O", "2i", 0.4511, 0.6279, 0.5863], ["O", "2i", 0.4573, 0.3483, 0.8643], ["O", "2i", 0.4882, 0.2592, 0.0874], ["F", "2i", 0.0343, 0.1547, 0.9564], ["F", "2i", 0.1393, 0.1295, 0.2101]], "relaxed_in": "r²SCAN", "starting_structure": "a calculated one from the Materials Project"}, "ground_state": {"method": "r²SCAN", "program": "dft", "energy_above_hull_meV_per_atom": 10, "magnetic_order": "none"}, "notes_on_the_results": {"notes": ["By Löwdin's projections, Al3's p orbital along the axis of Vzz holds 0.39 electrons, and the two across it 0.42 each on average; Al4's p orbital along the axis of Vzz holds 0.40 electrons, and the two across it 0.42 each on average; Al6's p orbital along the axis of Vzz holds 0.44 electrons, and the two across it 0.40 each on average. These counts move charge from anions to cations, so they compare only between sites with like neighbours, and to about 0.03 electron. In our tests an imbalance of under 0.2 electron followed the gradient poorly.", "Where the asymmetry is near 1, Vzz's sign and axis say little."]}, "run_times": {"this_property": ["r²SCAN single point with electric field gradients (48 atoms, 80 k-points): 24 s on 16 vCPUs (AMD EPYC).", "r²SCAN single point (48 atoms, 80 k-points): 45 s on 16 vCPUs (AMD EPYC).", "Together these used 18 vCPU-minutes."]}}